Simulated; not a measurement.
{"formula": "C5H5AgClN3O3", "space_group": "P2_12_12", "property": "electric field gradients and quadrupole couplings", "method": {"name": "r²SCAN+rVV10", "program": "dft", "known_error": "In our tests on 74 crystals, 83 quadrupole couplings of various elements lay typically 10% from the measured ones, and within 25% four times in five, though small ones can be far off."}, "notes": ["The gradients are for atoms at rest. Vzz is the tensor's principal value of largest size. A coupling is the size of eQVzz/h, for the isotope's tabulated quadrupole moment Q (Stone, IAEA, INDC(NDS)-0833, 2021). A site's number counts its element's sites in the structure's order.", "Our tests had no ²H, and no ¹⁴N in a molecule. Where water or a CH₃, NH₃ or NH₄ group turns, a measured coupling is an average, and can be far smaller.", "The remaining notes are on the crystal's structure and ground state.", "r²SCAN+rVV10 puts Cu's and Ag's filled d levels too high, so such a compound's gap is typically 0.6 to 1.1 eV too narrow, and can close."], "caution": "Some of these results are doubtful; see the notes after them.", "structure": {"cell": {"a": 7.677, "b": 13.062, "c": 8.171}, "sites": [["Ag", "4c", 0.1007, 0.2337, 0.2965], ["C", "4c", 0.085, 0.6528, 0.009], ["C", "4c", 0.1618, 0.5817, 0.2548], ["C", "4c", 0.1869, 0.5847, 0.9178], ["C", "4c", 0.2238, 0.0101, 0.9927], ["C", "4c", 0.2357, 0.0094, 0.8235], ["O", "4c", 0.1268, 0.3969, 0.5315], ["O", "4c", 0.1245, 0.9058, 0.3423], ["O", "4c", 0.1791, 0.7773, 0.5021], ["N", "4c", 0.0718, 0.6521, 0.1702], ["N", "4c", 0.2061, 0.5954, 0.7494], ["N", "4c", 0.2272, 0.86, 0.4376], ["H", "4c", 0.0949, 0.6162, 0.6902], ["H", "4c", 0.1461, 0.5834, 0.3861], ["H", "4c", 0.1465, 0.9537, 0.0575], ["H", "4c", 0.1678, 0.9517, 0.7526], ["H", "4c", 0.2599, 0.5314, 0.698], ["Cl", "4c", 0.0298, 0.2536, 0.9042]], "relaxed_in": "r²SCAN+rVV10", "starting_structure": "a measured one from the Crystallography Open Database"}, "values": {"sites": {"Ag": {"Vzz_1e21_V_per_m2": -12.0, "asymmetry": 0.58}, "C1": {"Vzz_1e21_V_per_m2": 2.64, "asymmetry": 0.63}, "C2": {"Vzz_1e21_V_per_m2": -2.69, "asymmetry": 0.73}, "C3": {"Vzz_1e21_V_per_m2": -2.22, "asymmetry": 0.74}, "C4": {"Vzz_1e21_V_per_m2": 2.81, "asymmetry": 0.28}, "C5": {"Vzz_1e21_V_per_m2": 2.95, "asymmetry": 0.08}, "O1": {"Vzz_1e21_V_per_m2": 21.4, "asymmetry": 0.89, "isotope": "17O", "quadrupole_coupling_size_MHz": 13.3, "highest_NQR_line_MHz": 3.57}, "O2": {"Vzz_1e21_V_per_m2": 21.5, "asymmetry": 0.72, "isotope": "17O", "quadrupole_coupling_size_MHz": 13.3, "highest_NQR_line_MHz": 3.69}, "O3": {"Vzz_1e21_V_per_m2": 21.2, "asymmetry": 0.71, "isotope": "17O", "quadrupole_coupling_size_MHz": 13.1, "highest_NQR_line_MHz": 3.63}, "N1": {"Vzz_1e21_V_per_m2": -6.86, "asymmetry": 0.05, "isotope": "14N", "quadrupole_coupling_size_MHz": 3.39, "highest_NQR_line_MHz": 2.59}, "N2": {"Vzz_1e21_V_per_m2": -6.29, "asymmetry": 0.58, "isotope": "14N", "quadrupole_coupling_size_MHz": 3.11, "highest_NQR_line_MHz": 2.78}, "N3": {"Vzz_1e21_V_per_m2": -0.35, "asymmetry": 0.64, "isotope": "14N", "quadrupole_coupling_size_MHz": 0.175, "highest_NQR_line_MHz": 0.16}, "H1": {"Vzz_1e21_V_per_m2": 3.35, "asymmetry": 0.15, "isotope": "2H", "quadrupole_coupling_size_MHz": 0.232, "highest_NQR_line_MHz": 0.182}, "H2": {"Vzz_1e21_V_per_m2": 2.88, "asymmetry": 0.09, "isotope": "2H", "quadrupole_coupling_size_MHz": 0.199, "highest_NQR_line_MHz": 0.154}, "H3": {"Vzz_1e21_V_per_m2": 2.81, "asymmetry": 0.06, "isotope": "2H", "quadrupole_coupling_size_MHz": 0.194, "highest_NQR_line_MHz": 0.148}, "H4": {"Vzz_1e21_V_per_m2": 2.88, "asymmetry": 0.06, "isotope": "2H", "quadrupole_coupling_size_MHz": 0.199, "highest_NQR_line_MHz": 0.152}, "H5": {"Vzz_1e21_V_per_m2": 3.04, "asymmetry": 0.16, "isotope": "2H", "quadrupole_coupling_size_MHz": 0.21, "highest_NQR_line_MHz": 0.166}, "Cl": {"Vzz_1e21_V_per_m2": 33.6, "asymmetry": 0.16, "Vzz_axis": "towards a neighbouring C", "isotope": "35Cl", "quadrupole_coupling_size_MHz": 66.4, "highest_NQR_line_MHz": 33.4}}}, "ground_state": {"method": "r²SCAN+rVV10", "program": "dft", "energy_above_hull_meV_per_atom": 459, "magnetic_order": "none"}, "notes_on_the_results": {"notes": ["By Löwdin's projections, Cl's p orbital along the axis of Vzz holds 1.28 electrons, and the two across it 1.92 each on average. These counts move charge from anions to cations, so they compare only between sites with like neighbours, and to about 0.03 electron. In our tests such counts followed large changes of a gradient, but not always those of about 10%.", "Where the asymmetry is near 1, Vzz's sign and axis say little.", "The remaining notes are on the crystal's structure and ground state.", "Its volume ends 5% smaller than in the measured structure from which it began. The calculation leaves out thermal and zero-point expansion."]}, "run_times": {"this_property": ["r²SCAN+rVV10 single point with electric field gradients (72 atoms, 75 k-points): 62 s on 16 vCPUs (AMD EPYC).", "r²SCAN+rVV10 single point (72 atoms, 75 k-points): 68 s on 16 vCPUs (AMD EPYC).", "Together these used 35 vCPU-minutes."]}}